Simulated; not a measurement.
{"formula": "C16H14N4O6", "space_group": "C2/c", "property": "refractive index and optical absorption", "method": {"name": "r²SCAN+rVV10 by independent particles, moved to HSE06's gap, without excitons, local fields, phonons or spin–orbit coupling", "program": "dft", "known_error": "In our tests on three crystals of molecules or rare-gas atoms the refractive index was 6 to 9% too high, partly because their relaxed cells are denser than the measured ones."}, "notes": ["Local fields, which are strong in a molecule or a molecular ion, would lower the index most along its bonds, and can halve the birefringence, though they hardly changed a carbonate's.", "The onsets rest on HSE06's gap, which is too narrow in such crystals, and leave out excitons, which lower a real edge and so take back much of that error, or reverse it. In our two tests, that gap lay 0.3 and 0.4 eV above the measured edge of absorption."], "caution": "The crystal's structure or ground state is in some doubt; see the notes after the results.", "structure": {"cell": {"a": 11.36, "b": 10.538, "c": 12.315, "beta": 104.85}, "sites": [["C", "8f", 0.0206, 0.2244, 0.199], ["C", "8f", 0.0212, 0.3638, 0.1976], ["C", "8f", 0.117, 0.3147, 0.9174], ["C", "8f", 0.1223, 0.093, 0.9002], ["C", "8f", 0.1481, 0.3306, 0.8169], ["C", "8f", 0.1516, 0.1032, 0.7986], ["C", "8f", 0.1644, 0.2233, 0.7557], ["C", "8f", 0.1952, 0.2301, 0.6441], ["H", "8f", 0.0803, 0.1835, 0.0355], ["H", "8f", 0.0994, 0.3923, 0.9687], ["H", "8f", 0.1097, 0.0032, 0.9384], ["H", "8f", 0.1344, 0.4151, 0.6171], ["H", "8f", 0.158, 0.4262, 0.7886], ["H", "8f", 0.1606, 0.0192, 0.7509], ["H", "8f", 0.2011, 0.3492, 0.5159], ["O", "8f", 0.0464, 0.1396, 0.1366], ["O", "8f", 0.0469, 0.4441, 0.1336], ["O", "8f", 0.2338, 0.1337, 0.6068], ["N", "8f", 0.1053, 0.1978, 0.956], ["N", "8f", 0.1785, 0.3414, 0.5911]], "relaxed_in": "r²SCAN+rVV10", "starting_structure": "a measured one from the Crystallography Open Database"}, "values": {"refractive_index_at_long_wavelengths": 1.84, "electronic_permittivity": 3.39, "refractive_index_at_589_nm": 1.95, "refractive_index_at_589_nm_by_polarisation": {"at 32° from a": 1.54, "at 17° from c": 2.05, "along b": 2.19}, "birefringence_at_long_wavelengths": 0.495, "birefringence_at_589_nm": 0.646, "abbe_number": null, "onset_of_direct_absorption_at_1_per_μm_eV": 2.41, "onset_above_band_gap_eV": 0.07, "onset_of_direct_absorption_at_10_per_μm_eV": 2.51, "direct_absorption_at_589_nm_per_μm": 0, "efficiency_of_an_ideal_solar_cell_0.5_μm_thick_by_direct_absorption_percent": 11.6}, "ground_state": {"method": "r²SCAN+rVV10", "program": "dft", "energy_above_hull_meV_per_atom": 230, "magnetic_order": "none"}, "notes_on_the_results": {"notes": ["Every transition is moved up by 1.08 eV, which makes the least direct gap 2.41 eV, as in HSE06. The band gap in HSE06 is 2.34 eV, and without phonons nothing is absorbed between the two.", "The transition across r²SCAN+rVV10's least direct gap, at Γ, is forbidden or nearly so: its Kane energy 2|p|²/m is under 0.01 eV. The first transition at that point whose mean Kane energy is 1 eV or more lies 2.59 eV higher.", "Some polarisation reaches 1 per μm at 2.41 eV, and at 2.77 eV all of them do, a spread of 0.36 eV. The first polarisation lies along b and the last nearly perpendicular to the ab plane, 90° apart.", "Up to 9 eV, the mean ε₂, smoothed by 0.1 eV, has 7 peaks, of which the lowest in energy and the most prominent are 1.1 at 2.5 eV, 8.3 at 5.0 eV, 4.2 at 5.9 eV and 2.4 at 7.9 eV.", "The mean index rises by 0.0611 from 656 to 486 nm, for an Abbe number of 15.6, which doesn't count, since the crystal absorbs at or near those wavelengths.", "Sunlight (AM1.5G) offers 8.3 mA/cm² above the band gap of 2.34 eV, of which a film 500 nm thick on a mirror, with no reflection at its front, absorbs 6.2 by direct transitions. With only the radiative loss of a perfect absorber with that gap, a film's efficiency would be 11.6%.", "The remaining notes are on the crystal's structure and ground state.", "Its volume ends 6% smaller than in the measured structure from which it began. The calculation leaves out thermal and zero-point expansion.", "In our tests on crystals of molecules, so narrow a gap in r²SCAN+rVV10 was typically 25 to 40% narrower than HSE06's, which may itself be too narrow."]}, "run_times": {"this_property": ["HSE06 single point with band energies (80 atoms, 18 k-points, bands at 4 k-points): 42 s on 32 vCPUs (Intel Xeon).", "r²SCAN+rVV10 single point with independent-particle optics (80 atoms, 30 k-points, 315 bands, k·p interpolation between the k-points): 53 s on 16 vCPUs (Intel Xeon).", "r²SCAN+rVV10 single point with independent-particle optics (80 atoms, 30 k-points, 1 k-point for the optics, 94 empty bands): 47 s on 16 vCPUs (Intel Xeon).", "Together these used 49 vCPU-minutes."]}}